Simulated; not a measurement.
{"formula": "Ag2Ir3O8", "space_group": "C2/m", "property": "relaxed structure and formation energy", "method": {"name": "r²SCAN", "program": "our DFT code", "known_error": "On oxides and halides in our tests, it missed measured formation enthalpies by 0.07 eV per atom and volumes by 1% on average. Its competing phases and elements may have used any of our builds. Put on one zero, their energies agreed within 0.13 meV per atom in nine of ten, but about one magnetic run in fifty ended in another state."}, "notes": ["The values with spin–orbit coupling rest on a further run, with no atom moved and the spins started along c. All the others leave it out. In our tests on six compounds, our DFT code and VASP differed by 0.01 eV per atom on average in the coupling's effect on the formation energy.", "The hull is built from a list of measured and predicted phases of these elements, in the same method. Most of those were relaxed by a learned potential and then loosely by DFT, which in a few left the potential's cell as it was.", "In our tests the cohesive energies of 22 transition metals missed by 0.4 eV per atom on average, and a compound carries its elements' errors in proportion.", "The states at the Fermi level are averaged over about 0.1 eV.", "A label such as Ir1 counts that element's sites, in the structure's order.", "The formation energy is relative to fcc Ag, fcc Ir and O₂ molecules.", "Our list of phases has no other structure of this formula, so none was compared.", "Without a U, r²SCAN can turn an insulating oxide or halide with moments into a metal.", "r²SCAN can give a metal moments that are too large, or that the real one lacks, and can choose the wrong order."], "caution": "Some of these results are doubtful; see the notes after them.", "structure": {"cell": {"a": 10.456, "b": 6.224, "c": 5.331, "beta": 101.18}, "sites": [["Ag", "4i", 0.3025, 0, 0.9373], ["Ir", "2a", 0, 0, 0], ["Ir", "4h", 0, 0.2573, 0.5], ["O", "4i", 0.0966, 0, 0.6994], ["O", "4i", 0.3955, 0, 0.3462], ["O", "8j", 0.0929, 0.2219, 0.2243]], "relaxed_in": "r²SCAN", "before_relaxation": {"source": "a calculated one from the Alexandria database", "space_group": "C2/m", "cell": {"a": 11.179, "b": 6.301, "c": 5.399, "beta": 106.78}, "sites": [["Ag", "4i", 0.309, 0, 0.8897], ["Ir", "2a", 0, 0, 0], ["Ir", "4h", 0, 0.2571, 0.5], ["O", "4i", 0.0938, 0, 0.7201], ["O", "4i", 0.398, 0, 0.328], ["O", "8j", 0.0897, 0.2216, 0.2424]]}}, "values": {"formation_energy_eV_per_atom": -0.611, "energy_above_hull_meV_per_atom": 98, "cohesive_energy_eV_per_atom": 4.44, "band_gap_eV": 0.0, "states_at_fermi_level_per_eV_per_atom": 0.41, "unenhanced_sommerfeld_coefficient_mJ_per_K2_per_mol_of_atoms": 0.98, "density_g_per_cm3": 8.98, "volume_Å3_per_atom": 13.09, "magnetic_order": "antiferromagnetic", "kind_of_order_is_decided_in_this_method": false, "net_moment_μB_per_formula_unit": 0.0, "formation_energy_with_spin_orbit_eV_per_atom": -0.64, "band_gap_with_spin_orbit_eV": 0.0, "states_at_fermi_level_with_spin_orbit_per_eV_per_atom": 0.61, "dimensions_of_bonding": 3, "is_polar": false, "nearest_neighbours_Å": {"Ir–O": 1.93, "Ag–O": 2.21}, "neighbours": {"Ag": "4 O (1 at 2.21, 1 at 2.28 and 2 at 2.30 Å) [AgO₄, with angles of 97, 103, 105 and 138°]", "Ir1": "6 O (4 at 1.96 and 2 at 2.05 Å) [IrO₆ octahedron, angles 78 to 102°]", "Ir2": "6 O (2 at 1.93, 2 at 1.95 and 2 at 2.07 Å) [IrO₆ octahedron, angles 78 to 102°]", "O1": "3 Ir (1 at 2.05 and 2 at 2.07 Å) and 1 Ag at 2.28 Å", "O2": "2 Ir at 1.95 Å (102° apart) and 1 Ag at 2.21 Å", "O3": "2 Ir at 1.93 and 1.96 Å (106° apart) and 1 Ag at 2.30 Å"}, "shortest_distances_of_other_pairs_Å": {"Ir–Ir": 3.02, "Ag–Ir": 3.24, "Ag–Ag": 3.41}, "lowest_mixture_of_other_formulas": [{"formula": "IrO2", "space_group": "P4_2/mnm", "share_of_atoms": 0.462, "formation_energy_eV_per_atom": -0.949, "structure_is_from": "the Materials Project"}, {"formula": "Ag2Ir2O7", "space_group": "Fd-3m", "share_of_atoms": 0.423, "formation_energy_eV_per_atom": -0.6, "structure_is_from": "Alexandria"}, {"formula": "Ag2O", "space_group": "Pn-3m", "share_of_atoms": 0.115, "formation_energy_eV_per_atom": -0.148, "structure_is_from": "the Materials Project"}], "energy_above_that_mixture_meV_per_atom": 98}, "notes_on_the_results": {"notes": ["DFT reaches this structure both by itself and after a learned potential has taken the relaxation's first steps. No distortion of lower symmetry was looked for, except any that an order of spins or orbitals brings, so the crystal may be unstable against one.", "Through its 4 O, Ag shares corners with 9 Ir. Through its 6 O, each Ir shares edges with 4 Ir, and corners with 6 Ag.", "The magnetic order is undecided, since the lowest states are too close to rank with confidence.", "Spin–orbit coupling's change in the states at the Fermi level is so large that it may come from a sharp peak in the density of states, and is then unreliable.", "The moments vanish in a run with spin–orbit coupling, so the magnetic order that is given may exist only without it."]}, "run_times": {"relaxation_and_ground_state": ["The learned potential PET-MAD, first guess at the structure, which DFT may not use (13 atoms): 10 s on 4 vCPUs (AMD EPYC).", "Our DFT code, r²SCAN single point, 10 runs (13 atoms): from 11 s (60 k-points, spin-polarised) to 28 s (120 k-points, spin-polarised, light settings) on 4 vCPUs (AMD EPYC), summing to 3.0 min.", "Our DFT code, r²SCAN single point, 13 runs: from 5 s (13 atoms, 120 k-points, spin-polarised, light settings) to 43 s (26 atoms, 256 k-points, spin-polarised) on 16 vCPUs (AMD EPYC), summing to 2.9 min.", "Our DFT code, r²SCAN relaxation, 8 runs: from 10 s (13 atoms, 216 k-points, spin-polarised, 2 steps) to 1.8 min (26 atoms, 256 k-points, spin-polarised, 6 steps) on 16 vCPUs (AMD EPYC), summing to 4.8 min.", "Our DFT code, r²SCAN single point with band energies (26 atoms, 256 k-points, bands at 202 k-points, spin-polarised): 89 s on 16 vCPUs (AMD EPYC).", "Our DFT code, r²SCAN single point with density of states (26 atoms, 64 k-points, 512-point k-mesh for the density of states, spin-polarised): 33 s on 16 vCPUs (AMD EPYC).", "Our DFT code, r²SCAN+SOC single point with density of states, 2 runs (26 atoms, 64 k-points, 512-point k-mesh for the density of states): 2.0 to 2.1 min each on 16 vCPUs (AMD EPYC).", "Together these used 3.9 vCPU-hours."]}}